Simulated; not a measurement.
{"formula": "CaAlPO", "space_group": "Pmc2_1", "property": "elastic stiffness", "method": {"name": "r²SCAN, from the stresses under strains of about 1% with the atoms relaxed, at 0 K", "program": "dft", "known_error": "In our tests of r²SCAN on semiconductors and insulators without moments, the bulk modulus was typically 6% from the measured one (167 crystals), and the shear modulus 4%, mostly too high (57)."}, "notes": ["The constants are the independent ones, in Voigt's notation, with x along a and y in the plane of a and b.", "The remaining notes are on the crystal's structure and ground state.", "The gap in r²SCAN is typically 20 to 30% too narrow, by our tests."], "values": {"bulk_modulus_GPa": null, "shear_modulus_GPa": null, "young_modulus_GPa": null, "poisson_ratio": null, "elastically_stable": false, "elastic_constants_GPa": {"C11": 134, "C12": 70.3, "C13": 20.4, "C22": 98.7, "C23": 40.0, "C33": 204, "C44": 42.1, "C55": 27.6, "C66": -13.9}, "density_g_per_cm3": 2.49}, "structure": {"cell": {"a": 3.979, "b": 6.786, "c": 5.634}, "sites": [["Ca", "2a", 0, 0.2122, 0], ["Al", "2b", 0.5, 0.3822, 0.4027], ["P", "2a", 0, 0.2164, 0.5012], ["O", "2b", 0.5, 0.3919, 0.0744]], "relaxed_in": "r²SCAN", "starting_structure": "a calculated one from the Open Quantum Materials Database"}, "ground_state": {"method": "r²SCAN", "program": "dft", "energy_above_hull_meV_per_atom": 69, "magnetic_order": "none"}, "notes_on_the_results": {"notes": ["The crystal is mechanically unstable, and has no moduli: the strain ε₆ lowers its energy."]}, "run_times": {"this_property": ["r²SCAN relaxation in a fixed cell for the elastic constants, 6 runs (8 atoms, 120 k-points, 5 steps): 7 to 14 s each on 16 vCPUs, summing to 59 s.", "r²SCAN relaxation in a fixed cell for the elastic constants (8 atoms, 120 k-points, 2 steps): 14 s on 4 vCPUs (Intel Xeon).", "Together these used 17 vCPU-minutes."]}}